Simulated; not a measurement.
{"formula": "Cs3Rb2TlBr6", "space_group": "C2/m", "property": "band gap under pressure", "method": {"name": "r²SCAN+rVV10, from cells of slightly less and more volume with the shape and atoms relaxed, at 0 K", "program": "dft", "known_error": "In our tests of r²SCAN on nine mostly stiff crystals without moments, the gap's dE/d ln V was on average 1.0 eV from the measured one and its dE/dP 7 meV per GPa, though a soft crystal's error per GPa can be many times that."}, "notes": ["The slopes leave out spin–orbit coupling, which can change them.", "The remaining notes are on the crystal's structure and ground state.", "Without spin–orbit coupling, the gap in r²SCAN+rVV10 of a halide of Tl or Pb is typically about 10% too narrow.", "With spin–orbit coupling a gap in r²SCAN+rVV10 is usually too narrow, so it needn't be nearer the real one than the gap without."], "caution": "Some of these results are doubtful; see the notes after them.", "values": {"gap_slope_with_pressure_meV_per_GPa": -36.9, "gap_slope_with_log_volume_eV": 0.58, "least_direct_gap_slope_with_log_volume_eV": 0.4, "hydrostatic_bulk_modulus_GPa": 15.6}, "structure": {"cell": {"a": 21.561, "b": 4.93, "c": 9.902, "beta": 103.66}, "sites": [["Cs", "2a", 0, 0, 0], ["Cs", "4i", 0.3333, 0, 0.6643], ["Rb", "4i", 0.3343, 0, 0.1673], ["Tl", "2c", 0, 0, 0.5], ["Br", "4i", 0.1606, 0, 0.5919], ["Br", "4i", 0.1704, 0, 0.0757], ["Br", "4i", 0.497, 0, 0.2648]], "relaxed_in": "r²SCAN+rVV10", "starting_structure": "a calculated one from the Alexandria database"}, "ground_state": {"method": "r²SCAN+rVV10", "program": "dft", "energy_above_hull_meV_per_atom": 33, "band_gap_eV": 4.12, "band_gap_with_spin_orbit_eV": 3.84, "magnetic_order": "none"}, "notes_on_the_results": {"notes": ["With 2% less and more volume (steps of 0.02 in ln V), and the shape and atoms relaxed, the pressure changes by +0.33 and −0.30 GPa, which is a bulk modulus of 15.6 GPa. Each 1% of volume changes a by 0.32%, b by 0.35% and c by 0.31%, and the angles too.", "The r²SCAN+rVV10 gap changes by −13 meV when squeezed and by +10 meV when stretched, so dE/d ln V is 0.58 eV and dE/dP is −36.9 meV per GPa.", "The least direct gap changes by −9 meV when squeezed and by +7 meV when stretched, so its dE/d ln V is 0.40 eV and its dE/dP is −25.5 meV per GPa.", "A slope of under 1 eV in the volume is within the method's error, so even its sign is unsure."]}, "run_times": {"this_property": ["r²SCAN+rVV10 relaxation in a fixed cell, 7 runs (12 atoms, 96 k-points): from 11 s (2 steps) to 25 s (3 steps) on 16 vCPUs (Intel Xeon), summing to 2.0 min.", "r²SCAN+rVV10 single point with band energies, 3 runs (12 atoms, 24 k-points, bands at 27 k-points): 5 to 8 s each on 16 vCPUs, summing to 19 s.", "Together these used 37 vCPU-minutes."]}}